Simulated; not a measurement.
{"formula": "Li7O2Br3", "space_group": "I4/mmm", "property": "effective masses", "method": {"name": "r²SCAN without spin–orbit coupling or phonons, as the bare bands' conductivity masses, averaged over each edge's carriers at 300 K", "program": "The DFT code and BoltzTraP2 26.3.1", "known_error": "In our tests against HSE06 with spin–orbit coupling, r²SCAN's mean masses were 8% off for the electrons of 12 semiconductors and 13% off for the holes of nine, which were mostly too light."}, "notes": ["A carrier's mass is the harmonic mean over directions.", "The distance to the next band is the least at one k-point, among the states within 0.1 eV of the edge.", "Coordinates of k are in the reciprocal axes of the conventional cell.", "The remaining notes are on the crystal's structure and ground state.", "The gap in r²SCAN is typically 20 to 30% too narrow, by our tests."], "structure": {"cell": {"a": 3.931, "c": 21.619}, "sites": [["Li", "2a", 0, 0, 0], ["Li", "4e", 0, 0, 0.1785], ["Li", "8g", 0, 0.5, 0.0923], ["O", "4e", 0, 0, 0.0912], ["Br", "2b", 0, 0, 0.5], ["Br", "4e", 0, 0, 0.3119]], "relaxed_in": "r²SCAN", "starting_structure": "a calculated one from the Materials Project"}, "values": {"electron_mass_mₑ": 0.48, "electron_masses_by_direction_mₑ": {"in the ab plane": 0.47, "along c": 0.51}, "electron_density_of_states_mass_mₑ": 0.47, "effective_density_of_conduction_states_at_300_K_per_cm3": 8.1e+18, "conduction_bottom_at": "Γ", "distance_to_the_next_conduction_band_eV": 1.11, "hole_mass_mₑ": 2.4, "hole_masses_by_direction_mₑ": {"in the ab plane": 1.9, "along c": 5.1}, "hole_density_of_states_mass_mₑ": 6.4, "effective_density_of_valence_states_at_300_K_per_cm3": 4e+20, "valence_top_at": "zone-boundary point k = (0.5, 0, 0.5)", "distance_to_the_next_valence_band_eV": 0.0}, "ground_state": {"method": "r²SCAN", "program": "dft", "energy_above_hull_meV_per_atom": 23, "magnetic_order": "none"}, "run_times": {"this_property": ["r²SCAN single point with band energies (12 atoms, 64 k-points, bands at 45 k-points): 8 s on 4 vCPUs (AMD EPYC).", "r²SCAN single point with band energies, 4 runs (12 atoms, 64 k-points): from 7 s (bands at 260 k-points) to 9 s (bands at 231 k-points) on 16 vCPUs (AMD EPYC), summing to 32 s.", "BoltzTraP2, band interpolation and Boltzmann transport (12 atoms, 4 bands, 500 irreducible k-points): 6 s on 4 vCPUs (AMD EPYC).", "Together these used 9.5 vCPU-minutes."]}}